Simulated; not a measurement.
{"formula": "MgSb2H4F16", "space_group": "P-1", "property": "electric field gradients and quadrupole couplings", "method": {"name": "r²SCAN+rVV10", "program": "dft", "known_error": "In our tests on 74 crystals, 83 quadrupole couplings of various elements lay typically 10% from the measured ones, and within 25% four times in five, though small ones can be far off."}, "notes": ["The gradients are for atoms at rest. Vzz is the tensor's principal value of largest size. A coupling is the size of eQVzz/h, for the isotope's tabulated quadrupole moment Q (Stone, IAEA, INDC(NDS)-0833, 2021). A site's number counts its element's sites in the structure's order.", "Spin–orbit coupling is left out, which can move the gradients at and beside Sb. In our tests it moved some heavy elements' by next to nothing, and Bi's in Bi₂Se₃ by over half.", "Our tests had no ²H.", "The remaining notes are on the crystal's structure and ground state.", "The gap of a halide in r²SCAN+rVV10 is typically 25 to 35% too narrow, by our tests."], "structure": {"cell": {"a": 4.988, "b": 5.87, "c": 8.977, "alpha": 89.82, "beta": 91.4, "gamma": 91.02}, "sites": [["Mg", "1a", 0, 0, 0], ["Sb", "2i", 0.4823, 0.7401, 0.7431], ["H", "2i", 0.021, 0.7471, 0.4598], ["H", "2i", 0.0513, 0.7455, 0.2348], ["F", "2i", 0.0934, 0.2491, 0.6268], ["F", "2i", 0.1291, 0.7598, 0.136], ["F", "2i", 0.1681, 0.7433, 0.6189], ["F", "2i", 0.2128, 0.2305, 0.1194], ["F", "2i", 0.3112, 0.9616, 0.869], ["F", "2i", 0.3313, 0.5169, 0.8645], ["F", "2i", 0.3424, 0.4768, 0.3686], ["F", "2i", 0.368, 0.0181, 0.3636]], "relaxed_in": "r²SCAN+rVV10", "starting_structure": "a guess, made by putting other elements into another crystal's structure, and relaxing or resizing it with learned potentials"}, "values": {"sites": {"Mg": {"Vzz_1e21_V_per_m2": -0.78, "asymmetry": 0.21, "isotope": "25Mg", "quadrupole_coupling_size_MHz": 3.76, "highest_NQR_line_MHz": 1.12}, "Sb": {"Vzz_1e21_V_per_m2": -10.8, "asymmetry": 0.59, "Vzz_axis": "towards a neighbouring F", "isotope": "121Sb", "quadrupole_coupling_size_MHz": 141, "highest_NQR_line_MHz": 40.0}, "H1": {"Vzz_1e21_V_per_m2": 3.54, "asymmetry": 0.03, "isotope": "2H", "quadrupole_coupling_size_MHz": 0.245, "highest_NQR_line_MHz": 0.185}, "H2": {"Vzz_1e21_V_per_m2": 2.61, "asymmetry": 0.04, "isotope": "2H", "quadrupole_coupling_size_MHz": 0.18, "highest_NQR_line_MHz": 0.137}, "F1": {"Vzz_1e21_V_per_m2": 21.2, "asymmetry": 0.31}, "F2": {"Vzz_1e21_V_per_m2": 19.2, "asymmetry": 0.24}, "F3": {"Vzz_1e21_V_per_m2": 16.6, "asymmetry": 0.11}, "F4": {"Vzz_1e21_V_per_m2": 14.8, "asymmetry": 0.12}, "F5": {"Vzz_1e21_V_per_m2": 14.4, "asymmetry": 0.11}, "F6": {"Vzz_1e21_V_per_m2": 17.4, "asymmetry": 0.01}, "F7": {"Vzz_1e21_V_per_m2": 16.8, "asymmetry": 0.03}, "F8": {"Vzz_1e21_V_per_m2": 17.4, "asymmetry": 0.03}}}, "ground_state": {"method": "r²SCAN+rVV10", "program": "dft", "energy_above_hull_meV_per_atom": 0, "magnetic_order": "none"}, "notes_on_the_results": {"notes": ["By Löwdin's projections, Sb's p orbital along the axis of Vzz holds 0.48 electrons, and the two across it 0.48 each on average. These counts move charge from anions to cations, so they compare only between sites with like neighbours, and to about 0.03 electron. In our tests an imbalance of under 0.2 electron followed the gradient poorly."]}, "run_times": {"this_property": ["r²SCAN+rVV10 single point with electric field gradients (23 atoms, 150 k-points): 16 s on 16 vCPUs (Intel Xeon).", "r²SCAN+rVV10 single point (23 atoms, 150 k-points): 26 s on 16 vCPUs (Intel Xeon).", "Together these used 11 vCPU-minutes."]}}